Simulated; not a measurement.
{"material": "amorphous SiO₂/largely crystalline HfO₂ with an oxide layer of 75% Lu and 25% Ho", "family": "dipole layers between amorphous silica and largely crystalline hafnia", "design": {"dopant": "Ho", "codopant": "Lu", "share": 75}, "added_cations_1e14_per_cm2": {"Ho": 1.81, "Lu": 5.44}, "method": "Learned potentials made this structure. NEP89 quenched the two films, and PET-MAD relaxed them, and then, with every mass set to 25 u, melted the middle of the stack at 5000 K, held it at 3200 K for 4.5 ps, cooled it to 1400 K in 9 ps and then to 100 K, and relaxed it. r²SCAN in our DFT code at 500 eV (PAW, Γ point, dipole correction) then relaxed it for up to 12 steps, towards 0.12 eV/Å. Atoms tagged 0 stayed where the potentials put them, and those tagged 2 moved as one body. The undoped stacks' and crystalline oxides' values were calculated beforehand in our DFT code, with the same PAW files. A threshold shift is the vacuum step of a blank, which is the same stack with a layer of HfO₂, less this stack's. The learned potential is poor for open 4f shells, so it melted Y in place of Ho, and only the DFT relaxation tells the two apart. There Ho is trivalent, with its 4f electrons held in the core, so their levels are left out of the gap.", "check_against_measurements": "This method missed its check: for six elements, differences between mean shifts were 0.32 V off, where 0.25 was allowed and predicting no change gives 0.44. That supports a large change's direction, and not its size. The other quantities are unchecked. No measured shift was compared for Ho. No measured shift was compared for Lu.", "limits": "There is no silicon channel, gate metal or fixed charge, and the layer was put at the interface by hand. The potentials have no explicit long-range electrostatics. PET-MAD's energies favour large dipoles more than r²SCAN's do, so it probably exaggerates differences between layers. The slab's free faces can set its gap. The melt's height is fixed by an assumed volume for each oxide, which the added thickness mostly repeats.", "note": "This is one small glass. Its step scatters from glass to glass by 0.6 to 1.2 V, depending on the layer, so only the mean of many is a prediction. A state's shares are as our DFT code divides it among the atoms, and another division would give other shares.", "caution": "Some of these results are doubtful; see the notes after them.", "zero_of_the_shifts": "The blank only adds HfO₂ to HfO₂, which should shift nothing, yet its vacuum step lies 0.26 ± 0.05 V from that of the stack with no layer, for an unknown cause. So the zero of these shifts is unsure by about that much, and those from the blank were mostly more negative than the measured ones. This layer's mean shift is negative from the blank and positive from the stack with no layer, so the calculation doesn't show which way it moves a threshold.", "threshold_shift_of_all_cells_V": {"mean": -0.136, "standard_error": 0.077, "cells": 128, "mean_from_the_stack_with_no_layer": 0.129}, "r2SCAN": {"vacuum_step_hafnia_less_silica_eV": 0.058, "slab_gap_eV": 3.49, "highest_filled_state_shares": {"O": 0.96, "Si": 0.0, "Hf": 0.04, "Lu": 0.0, "Ho": 0.0}, "lowest_empty_state_shares": {"O": 0.59, "Si": 0.03, "Hf": 0.24, "Lu": 0.12, "Ho": 0.02}, "threshold_shift_V": -1.735, "largest_force_left_eV_per_angstrom": 0.216, "dopants": {"Ho": {"effective_coordination_number": 5.13, "oxygen_bond_angstrom": 2.238, "share_of_its_oxygens_on_Si": 0.5, "share_of_its_oxygens_on_Hf": 0.42}, "Lu": {"effective_coordination_number": 4.75, "oxygen_bond_angstrom": 2.186, "share_of_its_oxygens_on_Si": 0.33, "share_of_its_oxygens_on_Hf": 0.58}}, "Si_O_Si_bridges": 44, "oxygens_on_one_Si": 8, "O_O_bonds": 0}, "structure_from_the_learned_potentials": {"cell_angstrom": [10.5, 10.5, 29.0], "elements": "O O O O Si O O Si Si Si O O Si O O O O Si Si O O O O O Si Si O Si O O O O O Si Si Si O Si Si Si Si O O O O O O Si O O O O O O O O O O Si Si Si O O Si O O Si O O O Si O O O Hf O O Hf O O O Hf O O Hf O Hf Hf O O O O Hf Hf Hf O O O Hf Hf O O O O O O O Hf Hf Hf Hf O O Hf Hf O O O O Hf O O Hf Hf O Hf O Hf O O O Hf O O O O O O Hf O O O O O O O O O Lu Lu O Ho O O O O O O Ho O Lu Lu Lu Lu", "tags": "01001011111001110110111010011010100000000111001001101010000100000110111021211212122221222112111221122222221111111222111112112112121212122222121111111111111111111111", "positions_angstrom": [[6.782, 2.084, 7.39], [8.407, 8.614, 10.517], [2.41, 1.189, 8.187], [6.141, 0.869, 5.15], [0.642, 7.122, 11.996], [6.708, 7.78, 6.419], [6.628, 6.665, 11.874], [10.37, 0.7, 11.377], [10.132, 5.597, 9.647], [6.3, 10.02, 13.346], [1.979, 3.25, 11.995], [4.824, 8.987, 5.271], [7.979, 6.825, 6.837], [4.589, 2.235, 11.927], [4.893, 5.773, 9.958], [0.423, 6.903, 10.375], [10.348, 5.186, 8.072], [2.413, 0.348, 9.594], [7.884, 7.39, 9.604], [9.706, 1.882, 7.793], [1.315, 0.839, 10.689], [3.452, 7.438, 15.244], [8.56, 5.942, 10.033], [5.014, 4.557, 7.587], [5.118, 0.992, 10.948], [10.426, 5.354, 6.457], [1.465, 5.712, 6.005], [0.667, 4.226, 12.068], [2.133, 9.312, 9.21], [2.702, 5.34, 8.283], [0.103, 4.324, 10.534], [10.083, 3.88, 5.9], [10.125, 1.422, 12.779], [9.359, 0.531, 8.627], [7.016, 2.098, 5.777], [4.957, 0.007, 5.879], [5.346, 5.989, 5.329], [6.513, 0.741, 8.247], [1.21, 9.049, 7.911], [5.143, 7.518, 5.938], [9.977, 2.309, 6.246], [6.307, 7.691, 9.531], [10.116, 9.66, 11.985], [9.911, 4.13, 13.067], [9.336, 6.486, 5.961], [7.905, 10.429, 8.266], [3.804, 0.357, 10.341], [2.366, 6.455, 7.156], [0.948, 1.643, 5.911], [5.928, 10.44, 11.839], [6.084, 1.321, 9.703], [7.331, 5.355, 7.026], [1.557, 8.147, 12.812], [8.602, 1.874, 5.437], [3.685, 3.658, 9.941], [1.222, 7.476, 7.701], [6.362, 3.542, 5.377], [3.753, 7.246, 6.802], [2.174, 0.802, 6.591], [5.477, 7.029, 10.796], [5.979, 4.816, 6.307], [10.334, 9.829, 8.186], [5.356, 10.391, 7.476], [4.13, 4.898, 8.904], [1.809, 9.721, 6.563], [1.348, 5.706, 12.457], [3.55, 3.532, 11.563], [3.577, 0.885, 5.771], [9.307, 0.941, 10.197], [4.254, 7.743, 11.504], [8.802, 8.687, 12.034], [8.545, 7.534, 8.157], [7.748, 5.626, 22.023], [6.698, 2.842, 15.934], [2.497, 6.746, 22.32], [7.687, 4.156, 18.844], [3.297, 2.603, 15.381], [9.499, 1.494, 22.321], [1.04, 1.243, 18.063], [7.746, 8.153, 21.831], [9.578, 1.826, 20.154], [4.247, 4.162, 23.42], [4.238, 2.905, 21.837], [5.997, 8.118, 23.783], [2.496, 1.497, 22.321], [1.631, 5.096, 15.669], [5.999, 6.744, 22.315], [4.246, 9.411, 23.418], [2.5, 5.312, 23.85], [4.818, 0.48, 16.482], [0.119, 6.577, 17.657], [0.744, 8.152, 21.834], [9.97, 1.298, 16.828], [4.707, 8.838, 16.106], [4.039, 3.086, 19.737], [6.0, 5.31, 23.843], [0.745, 2.903, 21.839], [8.094, 1.263, 17.861], [6.794, 0.822, 16.235], [5.998, 1.494, 22.32], [9.498, 2.867, 23.791], [2.494, 8.119, 23.789], [5.997, 0.058, 23.846], [2.498, 0.06, 23.847], [4.246, 0.38, 22.028], [7.746, 2.902, 21.836], [2.259, 4.205, 19.966], [7.779, 6.006, 19.561], [7.736, 2.361, 19.575], [1.008, 5.828, 19.385], [2.773, 1.066, 16.636], [5.986, 6.544, 20.197], [6.82, 9.293, 16.366], [0.747, 9.408, 23.418], [7.748, 9.407, 23.416], [9.498, 0.057, 23.848], [9.749, 3.0, 15.983], [3.261, 2.64, 17.897], [9.634, 6.36, 20.164], [10.4, 4.866, 16.53], [6.809, 6.723, 14.982], [7.748, 0.378, 22.029], [3.306, 4.341, 16.663], [4.205, 6.578, 19.159], [9.496, 8.116, 23.786], [0.957, 2.554, 19.683], [2.483, 6.937, 20.18], [7.749, 4.16, 23.416], [5.842, 1.976, 20.018], [9.496, 5.31, 23.845], [7.573, 6.629, 17.753], [0.748, 4.159, 23.422], [2.65, 1.631, 20.219], [5.996, 2.87, 23.788], [4.721, 4.674, 18.495], [0.748, 0.376, 22.028], [0.749, 5.624, 22.029], [2.496, 2.869, 23.793], [9.499, 6.743, 22.316], [4.239, 8.155, 21.833], [4.812, 4.811, 15.54], [4.246, 5.628, 22.028], [2.778, 9.497, 16.698], [4.776, 7.792, 17.808], [9.529, 7.296, 12.584], [4.096, 4.603, 12.649], [10.345, 8.396, 15.537], [7.788, 9.225, 13.175], [7.82, 5.801, 13.338], [0.102, 9.982, 14.226], [1.044, 0.787, 15.532], [8.66, 2.573, 14.021], [5.19, 9.17, 14.089], [2.609, 6.011, 17.845], [6.565, 0.96, 14.114], [7.04, 3.893, 13.49], [8.835, 5.492, 15.532], [8.883, 0.482, 15.329], [3.45, 6.791, 13.204], [0.228, 4.032, 18.424], [1.711, 7.61, 16.443], [8.289, 7.758, 16.112], [5.152, 3.122, 14.173], [6.76, 5.029, 16.405]]}, "structure_after_r2SCAN": {"cell_angstrom": [10.5, 10.5, 29.0], "elements": "O O O O Si O O Si Si Si O O Si O O O O Si Si O O O O O Si Si O Si O O O O O Si Si Si O Si Si Si Si O O O O O O Si O O O O O O O O O O Si Si Si O O Si O O Si O O O Si O O O Hf O O Hf O O O Hf O O Hf O Hf Hf O O O O Hf Hf Hf O O O Hf Hf O O O O O O O Hf Hf Hf Hf O O Hf Hf O O O O Hf O O Hf Hf O Hf O Hf O O O Hf O O O O O O Hf O O O O O O O O O Lu Lu O Ho O O O O O O Ho O Lu Lu Lu Lu", "tags": "01001011111001110110111010011010100000000111001001101010000100000110111021211212122221222112111221122222221111111222111112112112121212122222121111111111111111111111", "positions_angstrom": [[6.782, 2.084, 7.39], [8.757, 8.602, 10.506], [2.41, 1.189, 8.187], [6.141, 0.869, 5.15], [1.003, 7.132, 11.9], [6.708, 7.78, 6.419], [6.694, 6.215, 11.788], [10.51, 0.855, 11.36], [10.347, 5.596, 9.647], [6.615, 9.956, 13.332], [2.239, 3.232, 12.015], [4.824, 8.987, 5.271], [7.979, 6.825, 6.837], [4.76, 2.131, 11.919], [4.769, 5.998, 9.818], [0.699, 6.891, 10.301], [10.348, 5.186, 8.072], [2.503, 0.331, 9.58], [8.086, 7.398, 9.671], [9.706, 1.882, 7.793], [1.446, 0.906, 10.642], [4.095, 7.228, 15.236], [8.806, 5.974, 10.122], [5.014, 4.557, 7.587], [5.227, 0.868, 10.96], [10.426, 5.354, 6.457], [1.465, 5.712, 6.005], [0.976, 4.251, 12.006], [2.162, 9.305, 9.191], [2.702, 5.34, 8.283], [0.392, 4.317, 10.475], [10.083, 3.88, 5.9], [10.39, 1.755, 12.633], [9.359, 0.531, 8.627], [7.016, 2.098, 5.777], [4.957, 0.007, 5.879], [5.346, 5.989, 5.329], [6.513, 0.741, 8.247], [1.21, 9.049, 7.911], [5.143, 7.518, 5.938], [9.977, 2.309, 6.246], [6.52, 7.706, 9.719], [10.346, 9.83, 12.058], [10.248, 4.356, 13.017], [9.336, 6.486, 5.961], [7.905, 10.429, 8.266], [3.902, 0.255, 10.333], [2.366, 6.455, 7.156], [0.948, 1.643, 5.911], [6.082, 10.376, 11.862], [6.135, 1.292, 9.708], [7.331, 5.355, 7.026], [1.913, 8.178, 12.696], [8.602, 1.874, 5.437], [3.886, 3.665, 9.974], [1.222, 7.476, 7.701], [6.362, 3.542, 5.377], [3.753, 7.246, 6.802], [2.174, 0.802, 6.591], [5.615, 6.922, 10.838], [5.979, 4.816, 6.307], [10.334, 9.829, 8.186], [5.356, 10.391, 7.476], [4.13, 4.898, 8.904], [1.809, 9.721, 6.563], [1.743, 5.724, 12.318], [3.803, 3.474, 11.6], [3.577, 0.885, 5.771], [9.393, 0.937, 10.194], [4.563, 7.716, 11.706], [9.148, 8.736, 12.028], [8.545, 7.534, 8.157], [8.831, 5.36, 21.89], [7.577, 2.63, 15.933], [3.579, 6.479, 22.187], [8.774, 3.946, 18.747], [4.054, 2.301, 15.332], [10.581, 1.227, 22.188], [1.904, 0.872, 17.976], [8.829, 7.886, 21.698], [10.633, 1.56, 20.024], [5.329, 3.895, 23.287], [5.321, 2.639, 21.704], [7.079, 7.852, 23.65], [3.579, 1.23, 22.188], [2.351, 4.823, 15.591], [7.081, 6.478, 22.182], [5.328, 9.144, 23.284], [3.582, 5.045, 23.716], [5.633, 0.256, 16.634], [0.994, 6.267, 17.672], [1.826, 7.885, 21.7], [10.824, 0.87, 16.729], [5.437, 8.61, 16.132], [5.072, 2.775, 19.614], [7.082, 5.043, 23.71], [1.827, 2.636, 21.705], [8.988, 0.969, 17.772], [7.581, 0.614, 16.189], [7.08, 1.228, 22.186], [10.58, 2.6, 23.658], [3.577, 7.852, 23.656], [7.079, -0.208, 23.713], [3.58, -0.206, 23.714], [5.329, 0.113, 21.894], [8.829, 2.636, 21.702], [3.372, 3.942, 19.938], [8.837, 5.811, 19.425], [8.795, 2.138, 19.473], [2.039, 5.523, 19.383], [3.584, 0.782, 16.636], [7.017, 6.25, 20.053], [7.554, 9.077, 16.194], [1.829, 9.141, 23.285], [8.83, 9.14, 23.283], [10.58, -0.21, 23.715], [10.853, 2.621, 16.034], [3.942, 2.447, 17.86], [10.674, 6.133, 20.091], [11.176, 4.563, 16.6], [7.67, 6.435, 14.853], [8.83, 0.111, 21.896], [4.032, 4.076, 16.541], [5.221, 6.2, 19.039], [10.579, 7.849, 23.653], [2.036, 2.24, 19.54], [3.544, 6.669, 20.062], [8.831, 3.894, 23.283], [6.905, 1.737, 19.894], [10.578, 5.043, 23.712], [8.538, 6.442, 17.633], [1.83, 3.892, 23.289], [3.736, 1.308, 20.086], [7.078, 2.603, 23.654], [5.749, 4.329, 18.3], [1.83, 0.109, 21.895], [1.832, 5.358, 21.896], [3.578, 2.603, 23.66], [10.581, 6.477, 22.183], [5.321, 7.888, 21.7], [5.54, 4.55, 15.425], [5.328, 5.362, 21.895], [3.616, 9.205, 16.894], [5.785, 7.294, 17.586], [9.927, 7.358, 12.545], [4.439, 4.497, 12.662], [11.114, 8.154, 15.51], [7.992, 9.067, 13.07], [8.241, 5.588, 13.015], [0.883, 9.662, 14.114], [1.929, 0.337, 15.438], [9.336, 2.737, 14.28], [5.556, 9.123, 14.152], [3.515, 5.708, 17.778], [7.013, 0.834, 14.12], [7.597, 3.675, 13.383], [9.506, 4.782, 15.609], [9.632, 0.281, 15.182], [3.77, 6.587, 13.256], [1.253, 3.772, 18.439], [2.461, 7.401, 16.536], [9.0, 7.581, 15.95], [5.756, 2.91, 14.017], [7.451, 4.788, 16.426]]}, "notes_on_the_results": {"known_limit": "Where our DFT code holds a lanthanide's 4f shell in the core, it uses pslibrary's PAW files with an added f projector. That projector was set by agreement with VASP, so a repeat in VASP isn't wholly independent. "}, "run_times": ["melt and quench of 2 cells with the learned potential PET-MAD, 64 runs (164 atoms): 2,231 to 6,120 s each on 4 vCPUs (AMD EPYC, Intel Xeon).", "r²SCAN relaxation in our DFT code, 128 runs (164 atoms): 119 to 1,340 s each on 16 vCPUs (AMD EPYC, Intel Xeon).", "HSE06 single point in our DFT code, 4 runs (164 atoms): 562 to 1,025 s each on 16 vCPUs (AMD EPYC, Intel Xeon)."]}